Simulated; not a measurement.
{"formula": "Cr3C", "space_group": "Pnma", "property": "magnetic moments under pressure", "method": {"name": "r²SCAN, from cells of slightly less and more volume with the shape and atoms relaxed, at 0 K", "program": "dft", "known_error": "In our tests of r²SCAN on three strongly magnetic metals, the net moment's fall with pressure was within 12% of the measured one in two of them, but three times too small in YFe₂, and in 29 crystals whose d ln m/d ln V was 1 or more, another meta-GGA found no magnetic order in half, and typically differed by a factor of two in the rest."}, "notes": ["The remaining notes are on the crystal's structure and ground state.", "r²SCAN puts the magnetic metals Cr, Fe and Co too low in energy beside many of their compounds, so one that has been made can seem unstable, most of all where that element is among its competing phases.", "r²SCAN can give a metal moments that are too large, or that the real one lacks, and can choose the wrong order."], "structure": {"cell": {"a": 5.195, "b": 6.581, "c": 4.559}, "sites": [["Cr", "4c", 0.0272, 0.25, 0.1538], ["Cr", "8d", 0.1764, 0.0571, 0.6594], ["C", "4c", 0.3744, 0.25, 0.9326]], "relaxed_in": "r²SCAN", "starting_structure": "a calculated one from the Materials Project"}, "values": {"log_moment_slope_with_log_volume": 9.95, "hydrostatic_bulk_modulus_GPa": 184}, "ground_state": {"method": "r²SCAN", "program": "dft", "energy_above_hull_meV_per_atom": 113, "magnetic_order": "ferrimagnetic"}, "notes_on_the_results": {"notes": ["With 2% less and more volume (steps of 0.02 in ln V), and the shape and atoms relaxed, in the same magnetic order, the pressure changes by +3.82 and −3.53 GPa, which is a bulk modulus of 184 GPa. Each 1% of volume changes a by 0.20%, b by 0.23% and c by 0.57%.", "The integral of the spin density's size, which is 0.77 μB per atom, changes by −21.46% when squeezed and by +18.36% when stretched, so d ln m/d ln V is 9.95. The net moment changes by −0.038 and +0.071 μB per formula unit."]}, "run_times": {"this_property": ["r²SCAN relaxation in a fixed cell, 9 runs (16 atoms, 560 k-points, spin-polarised): from 66 s (3 steps) to 4.8 min (4 steps) on 16 vCPUs, summing to 22 min."]}}